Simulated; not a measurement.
{"step": "CH3N(CH2)CH3* → CH3N(CH2)CH2* + H*", "face": "IrAl(110)", "about": "Part of a network of reactions for the thermal atomic layer deposition of IrAl on itself. The slab was cut from the crystal at rev-vdW-DF2's lattice (a = 3.006 Å), and is 6.5 Å thick, with its lowest 50% of atoms held and Al and Ir outermost. In rev-vdW-DF2 it had the lowest surface energy, by only 1 to 3%, of 8 endings of 5 low-index faces that aren't polar, each in its smallest cell, at chemical potentials midway between those of the film's equilibria with its two neighbouring solids. In rev-vdW-DF2's tests of this slab with Cl, CO and an adatom, a finer k-mesh than the energies' moved an energy of adsorption by up to 0.04 eV (2.2%), a wider cell (where the site was the same) by 0.02 eV (1.0%), and more held layers by 0.08 eV (4.1%), where the percentages are of those energies' mean size.", "method": "Plane-wave PAW DFT in our DFT code. rev-vdW-DF2 made the structures and vibrations, from starts that learned potentials proposed, and r²SCAN+rVV10, optB88-vdW and RPBE are single points on those structures. optB88-vdW is close kin to rev-vdW-DF2, so their agreement shows little, and RPBE has no dispersion, so it binds large fragments too weakly. A star marks what is adsorbed. Each fragment is alone in its cell on a clean face, where a film that grows is crowded and rough. Energies are electronic, with no zero-point energy unless they say so. The slab is Al32Ir32, with its lowest 32 atoms held, in a cell of 1.02 nm² by 25 Å, with a dipole correction. Its k-mesh is 2×2 shifted for structures and 3×3 for energies, which are extrapolated from a Gaussian smearing of 0.2 eV. Each energy had a search for lower electronic states. rev-vdW-DF2's also tested for a magnet, and the other methods have spin only where it found one. Wavenumbers are with the slab held still, so by the reduced mass the stretch of a bond to one of its atoms is too low, by up to about half where that atom is much the lighter. Reactants and products are each at their lowest found, and apart, from runs that aren't among those timed here. Atoms count as bonded within 1.22 times the sum of their covalent radii plus 0.1 Å, and hollows of different stacking aren't told apart.", "search": "The learned potential PET-MAD began 18 scans and 40 guesses with the bonds half made, and refined the lowest, which it also tried at 24 other places. Another learned potential climbed from 32 copies of the lowest tops. DFT tried 2 of the lowest paths, and a lower one may exist. Moves between sites and conformers are taken to be faster than the step. One calculator jumped between all these structures, which is the likely cause of any warning on its trajectory's energy.", "known_errors": ["Against 15 barriers of small molecules on Ru, Rh, Ir and NiAl, derived from measurements (three are those of functionals that match molecular beams, one of them RPBE), the mean absolute error was 0.41 eV (46% of the mean size) in rev-vdW-DF2, 0.50 (55%) in r²SCAN+rVV10, 0.35 (39%) in optB88-vdW and 0.16 (18%) in RPBE. On average rev-vdW-DF2 put the 7 from the gas 0.56 eV (77%) too low, the 5 splittings on the surface 0.29 eV (31%) too low and the 3 recombinations 0.28 eV (22%) too high. In rev-vdW-DF2, 29 differences between them of over 0.2 eV (0.87 on average) were 58% off, and 86% had the right sign. So rev-vdW-DF2 missed our pass mark (0.2 eV and 25%, with differences under 50% off and 85% right in sign). RPBE met it. Trends between faces are barely tested. No measured case had a halogen, a precursor or a large ligand, or was on Mo or a silicide.", "A random 162 steps were searched again on PET-MAD alone, about three times as hard and from another seed. In rev-vdW-DF2 its top was over 0.1 eV lower (about 14% of a typical barrier) in 24, and that much higher in 11. Only 10 of the lower ones were converged saddles that lead to the products, and those were at most 0.5 eV lower.", "As a test of the program alone, VASP made r²SCAN+rVV10 single points on the same structures for 1099 steps of smaller fragments without spin. Its barriers differed from our DFT code's by a mean 0.004 eV (0.6% of their mean size), and by at most 0.03."], "outcome": "The top is a saddle that was converged on DFT's forces, with a negative curvature along its mode. DFT relaxations from its two sides gave the structures before and after it. Those could stop at 0.05 eV/Å, so either may be a shelf and no true minimum.", "top_above_the_reactants_eV": {"rev-vdW-DF2": 0.53, "r²SCAN+rVV10": 0.43, "optB88-vdW": 0.67, "RPBE": 0.67, "range": "0.24 eV, 42% of their mean size (0.24 eV without RPBE)"}, "reaction_energy_eV": {"rev-vdW-DF2": -0.5, "r²SCAN+rVV10": -0.61, "optB88-vdW": -0.39, "RPBE": -0.35, "range": "0.26 eV, 56% of their mean size (0.22 eV without RPBE)", "signs": "agree"}, "rates": {"about": "By transition-state theory, at kT/h over the highest in free energy of the top and the two sides, with no tunnelling, diffusion or count of equivalent paths. Where two fragments meet, a constant is per site, and is to be multiplied by both coverages. The adsorbate's atoms vibrate harmonically on a rigid slab, with imaginary modes and those under 50 cm⁻¹ raised to that, which understates the entropy of what is loosely bound.", "°C": [200, 300, 400], "forward": {"rev-vdW-DF2_zero_point_change_to_the_top_eV": -0.14, "rev-vdW-DF2_prefactor_over_the_top_at_300_°C_per_s": "2.1e+12", "log10_rate_constant_per_s": {"rev-vdW-DF2": [8.1, 8.8, 9.4], "r²SCAN+rVV10": [9.2, 9.8, 10.2], "optB88-vdW": [6.6, 7.6, 8.4], "RPBE": [6.6, 7.7, 8.4], "range": [2.6, 2.2, 1.8], "range_without_RPBE": [2.6, 2.2, 1.8]}}, "backward": {"rev-vdW-DF2_zero_point_change_to_the_top_eV": 0.0, "rev-vdW-DF2_prefactor_over_the_top_at_300_°C_per_s": "3.3e+12", "log10_rate_constant_per_s": {"rev-vdW-DF2": [1.5, 3.5, 4.8], "r²SCAN+rVV10": [1.5, 3.4, 4.8], "optB88-vdW": [1.2, 3.2, 4.6], "RPBE": [1.7, 3.6, 4.9], "range": [0.5, 0.4, 0.3], "range_without_RPBE": [0.3, 0.3, 0.2]}}}, "in_rev-vdW-DF2": {"apart": {"CH3N(CH2)CH3*": "C to 1 Ir; N to 1 Al", "CH3N(CH2)CH2*": "C to 1 Ir (×2); N to 1 Al", "H*": "H to 1 Ir"}, "along_the_path": {"before": {"eV_against_the_top_on_the_structures_mesh": -0.59, "parting_C9–H12_Å": 1.1, "bonded": "C to 1 Ir; N to 1 Al"}, "top": {"eV_against_the_top_on_the_structures_mesh": 0.0, "parting_C9–H12_Å": 1.43, "bonded": "C to 1 Ir (×2); N to 1 Al; H to 1 Ir"}, "after": {"eV_against_the_top_on_the_structures_mesh": -0.68, "parting_C9–H12_Å": 2.35, "bonded": "C to 1 Ir (×2); N to 1 Al; H to 1 Ir"}}, "at_the_top": {"bonds_to_the_slab_Å": {"C1–Ir(s)": [2.14], "N4–Al(s)": [2.04], "C9–Ir(s)": [2.35], "H12–Ir(s)": [1.65]}, "own_bonds_Å": {"C1–N4": 1.51, "N4–C5": 1.48, "N4–C9": 1.48}, "bader_charge_e": -0.41, "bader_charges_e": {"C1": 0.09, "N4": -1.11, "C5": 0.29, "C9": 0.17}, "work_function_eV": {"clean": 5.22, "with_it": 4.13}, "d_band_centre_of_the_bonded_atoms_when_clean_eV": -1.69, "largest_move_of_a_slab_atom_Å": 0.15, "wavenumbers_cm-1": "795i 127 144 153 225 247 348 358 432 444 577 637 726 784 845 955 1020 1099 1104 1144 1210 1221 1251 1387 1408 1432 1437 1440 2014 2852 2905 2917 2972 3002 3012 3025", "structure_Å": "C1 0.00 0.00 1.88; H2 -0.78 0.40 2.55; H3 0.96 0.35 2.28; N4 0.02 -1.50 2.00; C5 0.84 -1.97 3.14; H6 0.85 -3.07 3.14; H7 1.87 -1.61 3.00; H8 0.43 -1.60 4.09; C9 -1.35 -2.05 2.08; H10 -1.32 -3.13 2.22; H11 -1.84 -1.63 2.99; H12 -2.45 -1.40 1.45; Ir(s) -0.42 0.60 -0.13; Al(s) 0.57 -1.92 0.07; Ir(s) -2.15 -1.85 -0.11"}}, "run_times": ["a search for a fragment's poses with the learned potential PET-MAD (76 atoms): 318 s on 16 vCPUs (AMD EPYC).", "a search for a step's saddles with the learned potential PET-MAD (76 atoms): 536 s on 16 vCPUs (AMD EPYC).", "rev-vdW-DF2 search for a saddle and its ends in our DFT code, with the learned potential PET-MAD choosing the steps (76 atoms): 318 s on 16 vCPUs (AMD EPYC).", "rev-vdW-DF2 relaxation of a slab in our DFT code (64 atoms): 18 s on 16 vCPUs (AMD EPYC).", "rev-vdW-DF2 single point on a slab in our DFT code, with a search for lower electronic states, 3 runs (64 to 76 atoms): 13 to 171 s each on 16 vCPUs (AMD EPYC).", "r²SCAN+rVV10 single point on a slab in our DFT code, with a search for lower electronic states, 2 runs (64 to 76 atoms): 79 to 264 s each on 16 vCPUs (AMD EPYC, Intel Xeon).", "optB88-vdW single point on a slab in our DFT code, with a search for lower electronic states, 2 runs (64 to 76 atoms): 30 to 38 s each on 16 vCPUs (AMD EPYC).", "RPBE single point on a slab in our DFT code, with a search for lower electronic states, 2 runs (64 to 76 atoms): 19 to 60 s each on 16 vCPUs (AMD EPYC, Intel Xeon).", "searches for saddles and their ends with a learned potential, and not DFT (76 atoms): 16 s on one shared H100.", "rev-vdW-DF2 force constants of an adsorbate by finite differences in our DFT code, 2 runs (76 atoms): 638 to 800 s each on 16 vCPUs (AMD EPYC)."]}